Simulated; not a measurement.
{"material": "amorphous Sr₀.₇Ge₀.₃O₁.₃ on Si", "family": "amorphous insulators on silicon, germanium and other cubic channels", "design": {"channel": "Si", "host": "Sr", "guest": "Ge", "share": 0.3, "nitrogen": 0}, "what": "one periodic stack of amorphous Sr₀.₇Ge₀.₃O₁.₃ and Si(001), with two interfaces", "formula": "Sr35Ge15O81Si88", "method": "A stack is periodic, with two abrupt interfaces on Si(001), and has no native oxide, interlayer, hydrogen or fixed charge. The insulator has just enough extra anions to take the electrons of the faces' cut bonds. The insulator was melted and quenched between the faces by the learned potential PET-MAD, with every mass set to 25 u, under restraints that keep the channel whole, its back bonds free of anions, the anions apart and the film unpolarised. Then r²SCAN relaxed it for up to about eight steps at one k-point, with the channel's inner planes held, and lined up the two sides by the potentials at their atoms. The insulator's edges are medians over 6 cells of the glass alone, which PET-MAD quenched and r²SCAN relaxed. They are from PBE0 with 1/ε∞ of exact exchange, in one snapshot of PET-MAD's zero-point and 300 K vibrations. The channel's edges are HSE06's at r²SCAN's lattice, with the valence edge raised as spin–orbit coupling raises r²SCAN's. The code is our DFT code, but for the channel's lattice and spin–orbit shift and the glass's ε∞, which are VASP's.", "check_against_measurements": {"summary": "This method failed its check, against internal photoemission from one group on 12 channels and photoemission from seven groups on silicon. Between channels, a change in the insulator's conduction edge over the channel's valence edge was 0.68 eV off (root mean square), where 0.5 was allowed and predicting no change gives 0.70. A change of insulator was 0.69 eV off for electrons, against 0.64, and 0.87 for holes, against 0.92. Without silica, both were about twice as far off as predicting no change. Against internal photoemission, the conduction edges of insulators other than silica lay 0.5 eV too low on silicon, on average, and 0.5 eV too high on germanium. Barriers for holes were 0.7 eV too high on average, and Al₂O₃'s and HfO₂'s on silicon 0.9 to 2.3 eV too high. Nine of the alloy channels weren't compared, SiGe among them. The channel's gap, which the barrier for electrons subtracts, is unchecked, as are the density, the permittivity and the bonds.", "properties": {}}, "caveats": ["The potential feels no long-range field, and it sets where the ions near the interface end up, and so the interface's dipole. Melting eight pairs again in r²SCAN moved their mean barriers by up to 0.7 eV, and the standard errors leave that out.", "A stack has a gap if r²SCAN gives it over 0.3 eV at its one k-point. The others are averaged in, and the mean is unsound if they are the majority.", "By our own rule, a cell is partly crystallised if its cations' strongest Bragg peak is over half a perfect crystal's. Glassy ones have 0.15 to 0.4 of it, and some lie between.", "The hybrid's gaps of these glasses can miss those of real films by about 2 eV either way. Silica's is 9.9 eV against a measured 8.9 (Afanas'ev and Stesmans, 2000)."], "this_stack": {"electron_barrier_ev": 0.341, "hole_barrier_ev": 3.701, "r2scan_gap_at_one_k_point_ev": 0.652}, "mean_of_all_stacks": {"electron_barrier_ev": 0.93, "hole_barrier_ev": 3.112, "percent_with_a_gap": 80.0}, "partly_crystallised": false, "strongest_bragg_peak_of_the_cations": 0.201, "mean_atom_of_the_channel_faces": {"bonds_to_insulator_anions": 2.125, "bonds_to_insulator_cations": 0.0, "bonds_along_the_face": 0.0, "share_with_under_four_bonds": 0.0}, "largest_force_left_ev_angstrom": 0.133, "quench_ps": 13.8, "structure_from_learned_potential": {"lattice_angstrom": [[10.88, 0.0, 0.0], [0.0, 10.88, 0.0], [0.0, 0.0, 34.413]], "sites_fractional": [["Si", 0.0214, 0.0219, 0.3951], ["Si", 0.2371, 0.2261, 0.3952], ["Si", 0.0017, 0.4723, 0.3986], ["Si", 0.2722, 0.7769, 0.3951], ["Si", 0.4814, 0.9833, 0.3954], ["Si", 0.7842, 0.2705, 0.3985], ["Si", 0.5172, 0.5258, 0.3922], ["Si", 0.7319, 0.7305, 0.394], ["Si", 0.1329, 0.371, 0.3554], ["Si", 0.3771, 0.1221, 0.3551], ["Si", 0.1292, 0.8807, 0.3556], ["Si", 0.375, 0.6327, 0.3545], ["Si", 0.631, 0.3737, 0.3582], ["Si", 0.8789, 0.128, 0.3558], ["Si", 0.6263, 0.8768, 0.3559], ["Si", 0.8861, 0.622, 0.359], ["Si", 0.0024, 0.2519, 0.3157], ["Si", 0.2514, 0.0019, 0.3151], ["Si", 0.0022, 0.7514, 0.3175], ["Si", 0.2521, 0.5019, 0.3164], ["Si", 0.5032, 0.2518, 0.3173], ["Si", 0.7519, 0.0023, 0.3169], ["Si", 0.5024, 0.7533, 0.3153], ["Si", 0.7546, 0.5013, 0.3177], ["Si", 0.125, 0.125, 0.2766], ["Si", 0.375, 0.375, 0.2766], ["Si", 0.125, 0.625, 0.2766], ["Si", 0.375, 0.875, 0.2766], ["Si", 0.625, 0.125, 0.2766], ["Si", 0.875, 0.375, 0.2766], ["Si", 0.625, 0.625, 0.2766], ["Si", 0.875, 0.875, 0.2766], ["Si", 0.0, 0.0, 0.2371], ["Si", 0.25, 0.25, 0.2371], ["Si", 0.0, 0.5, 0.2371], ["Si", 0.25, 0.75, 0.2371], ["Si", 0.5, 0.0, 0.2371], ["Si", 0.75, 0.25, 0.2371], ["Si", 0.5, 0.5, 0.2371], ["Si", 0.75, 0.75, 0.2371], ["Si", 0.125, 0.375, 0.1976], ["Si", 0.375, 0.125, 0.1976], ["Si", 0.125, 0.875, 0.1976], ["Si", 0.375, 0.625, 0.1976], ["Si", 0.625, 0.375, 0.1976], ["Si", 0.875, 0.125, 0.1976], ["Si", 0.625, 0.875, 0.1976], ["Si", 0.875, 0.625, 0.1976], ["Si", 0.0, 0.25, 0.1581], ["Si", 0.25, 0.0, 0.1581], ["Si", 0.0, 0.75, 0.1581], ["Si", 0.25, 0.5, 0.1581], ["Si", 0.5, 0.25, 0.1581], ["Si", 0.75, 0.0, 0.1581], ["Si", 0.5, 0.75, 0.1581], ["Si", 0.75, 0.5, 0.1581], ["Si", 0.125, 0.125, 0.1186], ["Si", 0.375, 0.375, 0.1186], ["Si", 0.125, 0.625, 0.1186], ["Si", 0.375, 0.875, 0.1186], ["Si", 0.625, 0.125, 0.1186], ["Si", 0.875, 0.375, 0.1186], ["Si", 0.625, 0.625, 0.1186], ["Si", 0.875, 0.875, 0.1186], ["Si", 0.9941, 0.0045, 0.0784], ["Si", 0.2485, 0.2512, 0.0794], ["Si", 0.9958, 0.5014, 0.0785], ["Si", 0.2467, 0.7557, 0.0784], ["Si", 0.5004, 0.0005, 0.0768], ["Si", 0.7503, 0.2508, 0.0776], ["Si", 0.5018, 0.4959, 0.079], ["Si", 0.7461, 0.7585, 0.0776], ["Si", 0.1218, 0.3731, 0.0401], ["Si", 0.367, 0.1247, 0.039], ["Si", 0.1143, 0.878, 0.0377], ["Si", 0.38, 0.6282, 0.0421], ["Si", 0.6189, 0.3688, 0.0363], ["Si", 0.8633, 0.1175, 0.0379], ["Si", 0.6366, 0.893, 0.0342], ["Si", 0.8708, 0.6304, 0.0391], ["Si", 0.0091, 0.229, 0.0013], ["Si", 0.22, 0.0236, 0.999], ["Si", 0.9855, 0.7566, 0.9958], ["Si", 0.2256, 0.5298, 0.0054], ["Si", 0.4865, 0.2364, 0.9954], ["Si", 0.7569, 0.9541, 0.9736], ["Si", 0.5204, 0.7392, 0.0027], ["Si", 0.7263, 0.5268, 0.0006], ["O", 0.7346, 0.0605, 0.6786], ["O", 0.4266, 0.4107, 0.6546], ["Ge", 0.4817, 0.273, 0.8774], ["Sr", 0.7635, 0.6999, 0.9233], ["O", 0.4114, 0.2335, 0.5937], ["O", 0.0993, 0.0812, 0.5193], ["Ge", 0.8026, 0.666, 0.7059], ["O", 0.8478, 0.1338, 0.8269], ["O", 0.6204, 0.6304, 0.9858], ["O", 0.7815, 0.4939, 0.9571], ["O", 0.8211, 0.0642, 0.9488], ["O", 0.9234, 0.1752, 0.728], ["Ge", 0.8776, 0.1352, 0.6815], ["Sr", 0.4797, 0.6341, 0.6578], ["O", 0.8713, 0.252, 0.6453], ["O", 0.0144, 0.5837, 0.783], ["O", 0.3473, 0.1379, 0.7702], ["O", 0.6298, 0.622, 0.4043], ["Sr", 0.2852, 0.5503, 0.471], ["O", 0.3776, 0.1572, 0.8886], ["Sr", 0.0119, 0.5056, 0.95], ["Sr", 0.2365, 0.7501, 0.9501], ["O", 0.3707, 0.8846, 0.5538], ["O", 0.5601, 0.2951, 0.7503], ["Sr", 0.2214, 0.2876, 0.9289], ["O", 0.0663, 0.1515, 0.8752], ["Sr", 0.4683, 0.5248, 0.9356], ["O", 0.7433, 0.2184, 0.4405], ["O", 0.4731, 0.6761, 0.5904], ["O", 0.6009, 0.4017, 0.5036], ["Sr", 0.2327, 0.5501, 0.8536], ["O", 0.0141, 0.3207, 0.7993], ["Ge", 0.0954, 0.4321, 0.7747], ["Sr", 0.0121, 0.9862, 0.9274], ["Sr", 0.7387, 0.2622, 0.953], ["O", 0.1202, 0.1328, 0.4086], ["O", 0.039, 0.8101, 0.5215], ["O", 0.6141, 0.0972, 0.526], ["O", 0.9613, 0.9635, 0.4332], ["Sr", 0.3824, 0.0956, 0.5394], ["O", 0.4162, 0.3251, 0.9654], ["O", 0.2343, 0.2196, 0.6593], ["Sr", 0.003, 0.8395, 0.7813], ["O", 0.9321, 0.6863, 0.5907], ["O", 0.9493, 0.9213, 0.8573], ["O", 0.006, 0.7354, 0.9466], ["O", 0.9009, 0.6014, 0.6715], ["Ge", 0.4786, 0.7656, 0.5481], ["Sr", 0.0965, 0.6257, 0.7026], ["O", 0.3381, 0.7058, 0.8913], ["O", 0.9695, 0.2908, 0.9602], ["O", 0.3897, 0.4093, 0.8764], ["O", 0.2457, 0.4295, 0.7941], ["O", 0.2204, 0.4148, 0.6028], ["O", 0.999, 0.3565, 0.5615], ["O", 0.8908, 0.373, 0.4086], ["O", 0.7186, 0.9992, 0.5977], ["O", 0.0854, 0.4394, 0.8889], ["Ge", 0.0066, 0.9652, 0.5377], ["O", 0.8454, 0.9898, 0.5241], ["O", 0.8762, 0.7999, 0.7232], ["O", 0.1177, 0.1313, 0.9847], ["O", 0.2497, 0.5093, 0.9584], ["Sr", 0.8662, 0.4639, 0.6169], ["O", 0.4481, 0.772, 0.9635], ["O", 0.8789, 0.6127, 0.5072], ["O", 0.0963, 0.0427, 0.799], ["Sr", 0.0609, 0.1705, 0.6128], ["Sr", 0.7967, 0.2755, 0.7718], ["Sr", 0.3856, 0.9025, 0.7902], ["Sr", 0.6401, 0.199, 0.6274], ["O", 0.6888, 0.3739, 0.5878], ["O", 0.7703, 0.7756, 0.4371], ["Sr", 0.5204, 0.2754, 0.452], ["Sr", 0.0963, 0.2564, 0.4749], ["Sr", 0.7631, 0.296, 0.5288], ["O", 0.9981, 0.0363, 0.6662], ["O", 0.5083, 0.8921, 0.8589], ["O", 0.6684, 0.7174, 0.6834], ["O", 0.117, 0.6355, 0.0023], ["O", 0.2356, 0.3728, 0.5193], ["O", 0.287, 0.2732, 0.4369], ["O", 0.0671, 0.503, 0.4393], ["O", 0.5346, 0.0478, 0.4336], ["O", 0.8124, 0.7383, 0.8087], ["O", 0.2117, 0.7244, 0.4338], ["Sr", 0.5637, 0.4912, 0.8257], ["O", 0.1907, 0.832, 0.7415], ["Ge", 0.503, 0.177, 0.7793], ["Sr", 0.206, 0.7864, 0.5931], ["O", 0.4629, 0.4852, 0.4334], ["Ge", 0.143, 0.4276, 0.5571], ["Ge", 0.309, 0.7837, 0.7095], ["O", 0.3803, 0.8766, 0.4059], ["Sr", 0.2328, 0.2216, 0.8274], ["O", 0.7791, 0.559, 0.7453], ["Ge", 0.4708, 0.7357, 0.8636], ["Sr", 0.6552, 0.6076, 0.481], ["Sr", 0.6552, 0.9149, 0.7222], ["Ge", 0.9737, 0.6682, 0.5429], ["O", 0.7894, 0.4684, 0.8189], ["O", 0.59, 0.0389, 0.7819], ["O", 0.6748, 0.8853, 0.9404], ["O", 0.5656, 0.1353, 0.9715], ["Sr", 0.9166, 0.3345, 0.8636], ["O", 0.6266, 0.3159, 0.8934], ["O", 0.0343, 0.9549, 0.5876], ["Sr", 0.9943, 0.7385, 0.4515], ["O", 0.873, 0.8628, 0.9843], ["Sr", 0.3552, 0.4017, 0.7264], ["Sr", 0.4963, 0.4523, 0.5627], ["Sr", 0.7445, 0.9965, 0.4551], ["Ge", 0.9919, 0.0655, 0.8381], ["Sr", 0.7202, 0.9455, 0.8393], ["O", 0.4561, 0.6569, 0.5113], ["O", 0.4328, 0.6818, 0.8166], ["Sr", 0.47, 0.9787, 0.9291], ["O", 0.2538, 0.7774, 0.6607], ["O", 0.4392, 0.8692, 0.7204], ["Sr", 0.8692, 0.8702, 0.6347], ["O", 0.3349, 0.6221, 0.7149], ["O", 0.125, 0.5904, 0.5465], ["O", 0.2527, 0.9722, 0.9556], ["O", 0.5049, 0.2588, 0.825], ["O", 0.1212, 0.4181, 0.725], ["Ge", 0.6949, 0.9777, 0.5491], ["Sr", 0.1401, 0.1072, 0.7227], ["Ge", 0.8452, 0.5919, 0.7921], ["O", 0.5904, 0.6404, 0.8817], ["O", 0.6286, 0.8327, 0.5349], ["Ge", 0.326, 0.3123, 0.63]]}, "structure_after_r2scan": {"lattice_angstrom": [[10.88, 0.0, 0.0], [0.0, 10.88, 0.0], [0.0, 0.0, 34.413]], "sites_fractional": [["Si", 0.0199, 0.0177, 0.3952], ["Si", 0.2304, 0.2252, 0.3952], ["Si", 0.9958, 0.4668, 0.3977], ["Si", 0.2721, 0.7718, 0.3952], ["Si", 0.4785, 0.9775, 0.3978], ["Si", 0.7831, 0.2641, 0.3988], ["Si", 0.5175, 0.5232, 0.3891], ["Si", 0.7311, 0.727, 0.3933], ["Si", 0.1294, 0.3689, 0.3549], ["Si", 0.3763, 0.1199, 0.357], ["Si", 0.1294, 0.8777, 0.3561], ["Si", 0.3735, 0.6311, 0.3535], ["Si", 0.6325, 0.3694, 0.3573], ["Si", 0.8781, 0.1243, 0.356], ["Si", 0.6253, 0.8764, 0.3569], ["Si", 0.8847, 0.6194, 0.3585], ["Si", 0.0001, 0.2494, 0.3154], ["Si", 0.2508, 0.0009, 0.3156], ["Si", 0.0019, 0.7502, 0.3173], ["Si", 0.2502, 0.5001, 0.316], ["Si", 0.5012, 0.2489, 0.3174], ["Si", 0.7501, 0.0008, 0.3169], ["Si", 0.5018, 0.7534, 0.3152], ["Si", 0.7539, 0.4996, 0.3171], ["Si", 0.125, 0.125, 0.2766], ["Si", 0.375, 0.375, 0.2766], ["Si", 0.125, 0.625, 0.2766], ["Si", 0.375, 0.875, 0.2766], ["Si", 0.625, 0.125, 0.2766], ["Si", 0.875, 0.375, 0.2766], ["Si", 0.625, 0.625, 0.2766], ["Si", 0.875, 0.875, 0.2766], ["Si", 0.0, 0.0, 0.2371], ["Si", 0.25, 0.25, 0.2371], ["Si", 0.0, 0.5, 0.2371], ["Si", 0.25, 0.75, 0.2371], ["Si", 0.5, 0.0, 0.2371], ["Si", 0.75, 0.25, 0.2371], ["Si", 0.5, 0.5, 0.2371], ["Si", 0.75, 0.75, 0.2371], ["Si", 0.125, 0.375, 0.1976], ["Si", 0.375, 0.125, 0.1976], ["Si", 0.125, 0.875, 0.1976], ["Si", 0.375, 0.625, 0.1976], ["Si", 0.625, 0.375, 0.1976], ["Si", 0.875, 0.125, 0.1976], ["Si", 0.625, 0.875, 0.1976], ["Si", 0.875, 0.625, 0.1976], ["Si", 0.0, 0.25, 0.1581], ["Si", 0.25, 0.0, 0.1581], ["Si", 0.0, 0.75, 0.1581], ["Si", 0.25, 0.5, 0.1581], ["Si", 0.5, 0.25, 0.1581], ["Si", 0.75, 0.0, 0.1581], ["Si", 0.5, 0.75, 0.1581], ["Si", 0.75, 0.5, 0.1581], ["Si", 0.125, 0.125, 0.1186], ["Si", 0.375, 0.375, 0.1186], ["Si", 0.125, 0.625, 0.1186], ["Si", 0.375, 0.875, 0.1186], ["Si", 0.625, 0.125, 0.1186], ["Si", 0.875, 0.375, 0.1186], ["Si", 0.625, 0.625, 0.1186], ["Si", 0.875, 0.875, 0.1186], ["Si", 0.994, 0.0051, 0.0787], ["Si", 0.2491, 0.2504, 0.0799], ["Si", 0.9968, 0.5007, 0.0791], ["Si", 0.2473, 0.7538, 0.0786], ["Si", 0.4997, 0.0005, 0.0777], ["Si", 0.7519, 0.2497, 0.0782], ["Si", 0.5015, 0.4961, 0.0793], ["Si", 0.745, 0.7574, 0.0786], ["Si", 0.1215, 0.3711, 0.041], ["Si", 0.368, 0.1247, 0.0396], ["Si", 0.1145, 0.876, 0.0388], ["Si", 0.3768, 0.6243, 0.042], ["Si", 0.6213, 0.369, 0.0377], ["Si", 0.8617, 0.1162, 0.0376], ["Si", 0.6317, 0.8888, 0.0362], ["Si", 0.8704, 0.6291, 0.0406], ["Si", 0.0088, 0.2298, 0.0029], ["Si", 0.2199, 0.0221, 0.0007], ["Si", 0.9855, 0.7531, 0.9978], ["Si", 0.2218, 0.5258, 0.006], ["Si", 0.4916, 0.2389, 0.9975], ["Si", 0.7586, 0.9623, 0.9809], ["Si", 0.5176, 0.7371, 0.0043], ["Si", 0.7274, 0.5255, 0.0017], ["O", 0.6993, 0.0744, 0.68], ["O", 0.4116, 0.3608, 0.6559], ["Ge", 0.4852, 0.2618, 0.8754], ["Sr", 0.7655, 0.7177, 0.9294], ["O", 0.3875, 0.2173, 0.587], ["O", 0.0619, 0.0749, 0.5212], ["Ge", 0.7904, 0.6444, 0.7009], ["O", 0.8485, 0.0826, 0.8188], ["O", 0.6211, 0.6302, 0.9881], ["O", 0.7808, 0.4939, 0.958], ["O", 0.8263, 0.0671, 0.9537], ["O", 0.9066, 0.2067, 0.7143], ["Ge", 0.8465, 0.1342, 0.6732], ["Sr", 0.4735, 0.584, 0.6496], ["O", 0.8384, 0.232, 0.632], ["O", 0.0139, 0.537, 0.7718], ["O", 0.3408, 0.1112, 0.7693], ["O", 0.6279, 0.6193, 0.4028], ["Sr", 0.2773, 0.5277, 0.4641], ["O", 0.3744, 0.1587, 0.8915], ["Sr", 0.011, 0.5026, 0.9461], ["Sr", 0.2368, 0.7491, 0.951], ["O", 0.3569, 0.8714, 0.5475], ["O", 0.563, 0.258, 0.7501], ["Sr", 0.2268, 0.2806, 0.9335], ["O", 0.0535, 0.1189, 0.8732], ["Sr", 0.4663, 0.5281, 0.9377], ["O", 0.74, 0.21, 0.4409], ["O", 0.4369, 0.663, 0.5864], ["O", 0.572, 0.3733, 0.4987], ["Sr", 0.2405, 0.531, 0.8518], ["O", 0.0227, 0.2759, 0.7948], ["Ge", 0.1029, 0.392, 0.772], ["Sr", 0.006, 0.9775, 0.9314], ["Sr", 0.7399, 0.2613, 0.9519], ["O", 0.1173, 0.1291, 0.4099], ["O", 0.0119, 0.7908, 0.5161], ["O", 0.6055, 0.085, 0.541], ["O", 0.96, 0.9592, 0.4338], ["Sr", 0.3819, 0.0801, 0.5313], ["O", 0.4239, 0.3271, 0.9664], ["O", 0.1914, 0.2069, 0.6451], ["Sr", 0.9964, 0.8112, 0.7692], ["O", 0.9061, 0.6642, 0.5864], ["O", 0.9222, 0.8919, 0.8664], ["O", 0.0047, 0.7338, 0.9485], ["O", 0.9016, 0.5849, 0.6693], ["Ge", 0.4623, 0.7496, 0.5438], ["Sr", 0.1071, 0.561, 0.6932], ["O", 0.3373, 0.6881, 0.8922], ["O", 0.9716, 0.2924, 0.9614], ["O", 0.414, 0.4096, 0.8758], ["O", 0.2465, 0.4029, 0.7945], ["O", 0.2339, 0.428, 0.5992], ["O", 0.996, 0.3512, 0.5654], ["O", 0.8895, 0.3654, 0.4108], ["O", 0.715, 0.953, 0.6029], ["O", 0.0919, 0.4125, 0.8862], ["Ge", 0.9873, 0.9413, 0.5357], ["O", 0.8251, 0.9685, 0.5254], ["O", 0.843, 0.7905, 0.7163], ["O", 0.1172, 0.1295, 0.9867], ["O", 0.2457, 0.5041, 0.9587], ["Sr", 0.8379, 0.4528, 0.6123], ["O", 0.4482, 0.7687, 0.964], ["O", 0.8632, 0.5788, 0.5052], ["O", 0.0978, 0.9809, 0.8046], ["Sr", 0.0275, 0.1446, 0.6011], ["Sr", 0.7876, 0.236, 0.7692], ["Sr", 0.3602, 0.8763, 0.7857], ["Sr", 0.6111, 0.1812, 0.6187], ["O", 0.6544, 0.3724, 0.5836], ["O", 0.7674, 0.7664, 0.4375], ["Sr", 0.5108, 0.2677, 0.4415], ["Sr", 0.0788, 0.2511, 0.4733], ["Sr", 0.7357, 0.2808, 0.5255], ["O", 0.9669, 0.0292, 0.6622], ["O", 0.4975, 0.887, 0.8608], ["O", 0.6545, 0.677, 0.6764], ["O", 0.1131, 0.6312, 0.0025], ["O", 0.2219, 0.3654, 0.5183], ["O", 0.2753, 0.2778, 0.4374], ["O", 0.0608, 0.5001, 0.4386], ["O", 0.5279, 0.037, 0.4379], ["O", 0.8301, 0.6997, 0.8038], ["O", 0.211, 0.7156, 0.4335], ["Sr", 0.5838, 0.4873, 0.832], ["O", 0.1844, 0.763, 0.7397], ["Ge", 0.4969, 0.1446, 0.7789], ["Sr", 0.2086, 0.7595, 0.5896], ["O", 0.4639, 0.4821, 0.4306], ["Ge", 0.1357, 0.4241, 0.5567], ["Ge", 0.3028, 0.7411, 0.7055], ["O", 0.3779, 0.8711, 0.4087], ["Sr", 0.2275, 0.1826, 0.8279], ["O", 0.7686, 0.5377, 0.7402], ["Ge", 0.4677, 0.7299, 0.865], ["Sr", 0.6444, 0.5881, 0.4766], ["Sr", 0.6298, 0.897, 0.7126], ["Ge", 0.9547, 0.648, 0.5392], ["O", 0.7975, 0.4319, 0.8129], ["O", 0.5778, 0.0032, 0.7794], ["O", 0.6719, 0.8963, 0.9473], ["O", 0.5714, 0.1368, 0.9743], ["Sr", 0.925, 0.3012, 0.86], ["O", 0.6379, 0.2907, 0.8876], ["O", 0.0269, 0.9198, 0.5845], ["Sr", 0.9926, 0.729, 0.4466], ["O", 0.8716, 0.8593, 0.9868], ["Sr", 0.3788, 0.3772, 0.7302], ["Sr", 0.4613, 0.4365, 0.5538], ["Sr", 0.7441, 0.984, 0.4534], ["Ge", 0.9828, 0.0159, 0.8397], ["Sr", 0.7104, 0.9034, 0.8337], ["O", 0.4484, 0.637, 0.508], ["O", 0.438, 0.6698, 0.8179], ["Sr", 0.4744, 0.9804, 0.9319], ["O", 0.2374, 0.732, 0.6582], ["O", 0.4176, 0.8452, 0.7167], ["Sr", 0.878, 0.8354, 0.6343], ["O", 0.3493, 0.5848, 0.7092], ["O", 0.1113, 0.5841, 0.5454], ["O", 0.2546, 0.9715, 0.9573], ["O", 0.4914, 0.2321, 0.8235], ["O", 0.1456, 0.3639, 0.7233], ["Ge", 0.6853, 0.9501, 0.5542], ["Sr", 0.1158, 0.1413, 0.7089], ["Ge", 0.8503, 0.5543, 0.7849], ["O", 0.5984, 0.6481, 0.8831], ["O", 0.614, 0.8151, 0.5348], ["Ge", 0.306, 0.2946, 0.624]]}, "definitions": "The barrier for holes is the channel's valence edge less the insulator's, and that for electrons is the insulator's conduction edge less the channel's. By our own rule, the glass's valence edge passes over one filled level for every 20 anions, which in oxides usually puts it 0.2 to 0.7 eV under the highest, and with nitrogen can put it further. Its conduction edge passes over up to as many empty levels that are spread over fewer than ten atoms.", "run_times": ["r²SCAN and HSE06 on the channel's crystal in our DFT code (8 atoms): 26 s on 16 vCPUs (Intel Xeon).", "melt, quench and vibrations of the glass with PET-MAD, 6 runs (106 atoms): 2,012 to 3,571 s each on 4 vCPUs (AMD EPYC).", "r²SCAN relaxation of the glass in our DFT code, 6 runs (106 atoms): 217 to 893 s each on 16 vCPUs (AMD EPYC, Intel Xeon).", "levels of the glass in our DFT code, once with HSE06 and twice with dielectric-dependent PBE0, 6 runs (106 atoms): 427 to 616 s each on 16 vCPUs (AMD EPYC, Intel Xeon).", "melt and quench of the insulator on the channel with PET-MAD, 10 runs (219 atoms): 464 to 1,565 s each on 16 vCPUs (AMD EPYC, Intel Xeon).", "r²SCAN relaxation of the stack in our DFT code, 10 runs (219 atoms): 166 to 361 s each on 16 vCPUs (AMD EPYC, Intel Xeon)."]}